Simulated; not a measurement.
{"material": "VPt₂ on InAlAs₂(110)", "family": "metallic compounds on III–V and II–VI semiconductors", "design": {"semiconductor": "InAlAs2", "face": "(110)", "contact": "VPt2"}, "name": "VPt₂ on InAlAs₂(110)", "semiconductor": "InAlAs2", "semiconductor_face": "(110)", "contact": "VPt2", "contact_structure": "relaxed from COD 1538092", "contact_space_group": "Immm", "spin": "none, so any magnetic order is left out", "terminating_element": null, "segregated_element": null, "method": "Periodic cells of alternating semiconductor and contact, each with two interfaces and its own orientation of the contact, which takes the strain. The learned potential PET-MAD chose each cell's endings and arrangement. Our DFT code then relaxed all but the semiconductor's middle in r²SCAN (PAW, 480 eV). A barrier joins r²SCAN's Fermi level to the bulk's HSE06 band edges through the electrostatic potential in that middle, with spin–orbit coupling in the valence edge. It and the interface energy are means of the cell's two interfaces. The interface energy is against the bulk semiconductor and the strained contact, whose strain energy is the learned potential's, at the chemical potentials given, which are in the middle of any range that is left free, and against the pure element for any added atoms. That with no reservoir has each cell at the potentials that favour it least, of those that the two crystals allow with the difference between the two mixed elements held as given. A relaxation has settled once its forces are under 0.12 eV/Å and the next step promises under 0.03 eV, or once they are under 0.35 eV/Å and two steps have gained under 0.03 eV.", "check_against_measurements": {"summary": "This method failed its comparison with measurements on such contacts. Against 47 published barriers of cleanly laid contacts on III–V crystals, nearly all pure metals and two on an antimony-covered face, it was 0.30 eV off (root mean square), and 0.19 eV too low on average. The difference between two contacts on one crystal was 0.22 eV off, which is worse than the 0.17 eV of predicting none, though the difference between two semiconductors under one metal did beat that. These compounds, the ordered alloys and interface energies are unchecked. So these values are this method's, and aren't known to be a real contact's.", "properties": {}}, "notes": ["arsenic's chemical potential is against its layers as r²SCAN relaxed them, which lie much further apart than in grey arsenic", "every interface is clean and at 0 K; the search lets the outer 3 to 4 Å of each crystal mix, which for a reactive metal can take up most or all of the contact, as that may be only 11 Å thick", "the search is short and can miss the lowest arrangement, and the barriers have no image lowering or band bending", "the k-mesh is shifted to leave out the zone's centre, so states at a band's very edge aren't sampled; a negative barrier means that the Fermi level lies in the band, and its size is rough", "VASP supplied the band edges' small steps from the k-mesh to the true extrema, and the spin–orbit shift", "the two mixed elements' chemical potentials differ as the energies of formation of InAs and AlAs do, or as nearly as the contact allows", "InAlAs₂ is an ordered crystal, which stands for the alloy with equal parts"], "caution": "Some of these results are doubtful; see the notes after them.", "electron_barrier_eV": 0.55, "hole_barrier_eV": 0.81, "hse06_band_gap_eV": 1.36, "interface_energy_J_per_m2": 0.67, "interface_energy_with_no_reservoir_J_per_m2": 1.19, "values_are": "means over the cells", "cells_without_a_result": 0, "barrier_standard_error_eV": 0.09, "barrier_standard_error_is": "from these cells' scatter", "chemical_potentials_against_the_elements_eV": {"In": -0.37, "Al": -0.85, "As": -0.37, "V": -0.9, "Pt": -0.45}, "cells": [{"contact_face": "(001)", "contact_strains_percent": [3.3, 2.2], "area_angstrom2": 98.1, "formula": "Al29As50In24Pt71V27", "electron_barrier_eV": 0.56, "hole_barrier_eV": 0.8, "interface_energy_J_per_m2": 0.66, "rough_electron_barriers_at_the_semiconductors_upper_and_lower_faces_from_the_field_in_its_middle_eV": [0.47, 0.66], "k_mesh": [4, 2, 1], "largest_force_eV_per_angstrom": 0.108, "relaxation_settled": true, "thickest_mixed_layer_angstrom": 2.4, "contact_atoms": 98, "contact_atoms_over_3.6_angstrom_from_the_semiconductors": 56, "structure_from_the_learned_potential": {"lattice_angstrom": [[8.311, 0.0, 0.0], [0.0, 11.803, 0.0], [-2.23, 5.363, 40.816]], "species": ["V", "V", "V", "V", "V", "V", "V", "V", "V", "Pt", "Pt", "Pt", "Pt", "Pt", "Pt", "Pt", "Pt", "Pt", "Pt", "Al", "Al", "Pt", "Pt", "Al", "Pt", "Pt", "As", "As", "Al", "Al", "As", "Pt", "As", "As", "In", "In", "As", "As", "As", "In", "In", "Al", "Al", "Al", "Al", "As", "As", "As", "As", "As", "As", "As", "As", "In", "In", "In", "In", "Al", "As", "Al", "As", "Al", "As", "Al", "As", "As", "As", "As", "As", "In", "In", "In", "In", "Al", "As", "Al", "As", "Al", "As", "Al", "As", "As", "As", "As", "As", "In", "In", "In", "In", "Al", "As", "Al", "As", "Al", "As", "Al", "As", "As", "As", "As", "In", "As", "In", "In", "In", "Al", "Al", "As", "Al", "As", "Al", "As", "As", "As", "As", "As", "As", "In", "In", "In", "In", "Pt", "Pt", "Pt", "Pt", "Pt", "As", "Al", "Al", "Pt", "Pt", "Pt", "Al", "Pt", "Pt", "Al", "As", "Pt", "Pt", "Pt", "Pt", "Pt", "Pt", "Pt", "Pt", "Pt", "Pt", "V", "V", "V", "V", "V", "V", "V", "V", "V", "Pt", "Pt", "Pt", "Pt", "Pt", "Pt", "Pt", "Pt", "Pt", "Pt", "Pt", "Pt", "Pt", "Pt", "Pt", "Pt", "Pt", "Pt", "V", "V", "V", "V", "V", "V", "V", "V", "V", "Pt", "Pt", "Pt", "Pt", "Pt", "Pt", "Pt", "Pt", "Pt", "Pt", "Pt", "Pt", "Pt", "Pt", "Pt", "Pt", "Pt", "Pt"], "cartesian_positions_angstrom": [[1.996, 4.967, -15.462], [4.844, 8.828, -15.365], [3.865, 11.419, -15.372], [0.067, 10.298, -15.373], [1.06, 7.429, -15.338], [7.422, 1.186, -15.349], [2.877, 2.44, -15.315], [5.673, 6.247, -15.293], [6.63, 3.643, -15.274], [0.686, 2.984, -13.963], [3.245, 6.951, -13.917], [4.257, 4.318, -13.902], [6.329, 11.032, -13.899], [8.076, 5.593, -13.891], [5.008, 1.62, -13.881], [7.244, 8.373, -13.833], [1.164, 0.294, -13.639], [1.702, 9.375, -13.631], [4.334, 9.372, -12.997], [2.017, 4.884, -12.765], [3.438, 11.697, -12.674], [5.723, 6.278, -12.51], [6.7, 3.406, -12.454], [8.107, 10.5, -12.229], [2.835, 2.511, -12.093], [1.279, 7.124, -11.889], [0.356, 1.811, -11.816], [3.774, 7.489, -11.529], [4.568, 4.41, -11.405], [7.825, 5.348, -11.33], [7.26, 7.872, -11.399], [5.464, 11.126, -11.3], [5.185, 1.736, -11.35], [0.025, 10.622, -9.576], [1.907, 8.702, -9.64], [2.08, 2.798, -9.517], [4.032, 10.438, -9.376], [8.341, 4.458, -9.133], [4.039, 4.514, -9.051], [6.243, 9.08, -9.151], [6.188, 3.042, -9.01], [0.059, 11.759, -7.334], [4.115, 11.744, -7.289], [0.058, 5.944, -7.204], [4.144, 6.023, -7.182], [2.072, 7.342, -7.344], [2.084, 1.338, -7.325], [6.276, 7.254, -7.278], [6.241, 1.201, -7.221], [8.311, 10.455, -5.194], [8.311, 4.554, -5.194], [4.156, 10.455, -5.194], [4.156, 4.554, -5.194], [6.233, 8.852, -5.194], [6.233, 2.951, -5.194], [2.078, 8.852, -5.194], [2.078, 2.951, -5.194], [8.311, 0.0, -3.117], [6.233, 7.249, -3.117], [8.311, 5.901, -3.117], [6.233, 1.348, -3.117], [4.156, 0.0, -3.117], [2.078, 7.249, -3.117], [4.156, 5.901, -3.117], [2.078, 1.348, -3.117], [8.311, 10.455, -1.039], [8.311, 4.554, -1.039], [4.156, 10.455, -1.039], [4.156, 4.554, -1.039], [6.233, 8.852, -1.039], [6.233, 2.951, -1.039], [2.078, 8.852, -1.039], [2.078, 2.951, -1.039], [8.311, 0.0, 1.039], [6.233, 7.249, 1.039], [8.311, 5.901, 1.039], [6.233, 1.348, 1.039], [4.156, 0.0, 1.039], [2.078, 7.249, 1.039], [4.156, 5.901, 1.039], [2.078, 1.348, 1.039], [8.311, 10.455, 3.117], [8.311, 4.554, 3.117], [4.156, 10.455, 3.117], [4.156, 4.554, 3.117], [6.233, 8.852, 3.117], [6.233, 2.951, 3.117], [2.078, 8.852, 3.117], [2.078, 2.951, 3.117], [8.311, 0.0, 5.194], [6.233, 7.249, 5.194], [8.311, 5.901, 5.194], [6.233, 1.348, 5.194], [4.156, 0.0, 5.194], [2.078, 7.249, 5.194], [4.156, 5.901, 5.194], [2.078, 1.348, 5.194], [0.002, 4.442, 7.189], [4.147, 4.478, 7.201], [4.213, 10.454, 7.273], [2.039, 9.008, 7.157], [8.249, 10.536, 7.338], [6.222, 2.887, 7.317], [6.268, 8.801, 7.339], [2.082, 2.87, 7.334], [4.096, 5.972, 9.109], [0.048, 5.867, 9.132], [2.029, 7.328, 9.118], [4.157, 11.818, 9.313], [6.25, 7.122, 9.424], [8.236, 11.766, 9.517], [2.058, 1.288, 9.467], [6.199, 1.415, 9.524], [3.325, 4.991, 11.214], [0.772, 4.921, 11.38], [8.042, 10.208, 11.495], [4.032, 10.577, 11.494], [1.601, 8.226, 11.534], [6.237, 2.766, 11.809], [2.563, 2.298, 11.857], [6.673, 7.701, 12.014], [4.158, 8.362, 12.477], [1.921, 10.752, 12.643], [0.232, 3.346, 13.102], [4.278, 3.981, 13.241], [0.407, 6.507, 13.245], [5.462, 11.539, 13.395], [3.063, 6.34, 13.432], [0.775, 0.903, 13.652], [7.726, 10.63, 13.986], [5.434, 6.552, 14.236], [6.736, 1.595, 14.217], [6.453, 4.175, 14.509], [2.55, 2.321, 14.631], [3.434, 11.565, 14.694], [4.294, 9.043, 14.798], [0.322, 8.431, 14.806], [1.778, 4.866, 14.921], [7.637, 5.826, 15.968], [4.274, 4.438, 15.965], [5.8, 10.988, 16.028], [3.17, 7.017, 16.023], [6.516, 8.354, 16.034], [8.305, 3.018, 15.979], [2.1, 9.597, 16.052], [1.043, 0.379, 16.077], [4.823, 1.772, 16.111], [2.519, 2.42, 17.35], [3.412, 11.677, 17.406], [8.016, 10.327, 17.417], [7.109, 1.144, 17.455], [1.585, 5.131, 17.422], [0.679, 7.765, 17.435], [6.262, 3.697, 17.477], [5.342, 6.383, 17.383], [4.321, 9.092, 17.547], [4.807, 1.822, 18.753], [1.127, 0.508, 18.736], [5.736, 10.994, 18.719], [3.881, 4.436, 18.647], [0.25, 3.132, 18.668], [2.973, 7.05, 18.709], [7.617, 5.743, 18.668], [2.033, 9.68, 18.729], [6.665, 8.359, 18.711], [2.518, 2.477, 20.138], [7.135, 1.175, 20.136], [3.433, 11.642, 20.149], [1.593, 5.082, 20.151], [6.23, 3.788, 20.134], [0.666, 7.705, 20.138], [5.293, 6.382, 20.124], [8.037, 10.338, 20.12], [4.355, 9.012, 20.147], [0.214, 3.112, 21.481], [4.824, 1.834, 21.466], [1.132, 0.521, 21.448], [7.598, 5.738, 21.468], [3.912, 4.429, 21.443], [6.668, 8.356, 21.447], [2.982, 7.021, 21.462], [5.735, 11.007, 21.467], [2.051, 9.68, 21.468], [2.515, 2.481, 22.804], [7.143, 1.151, 22.821], [3.443, 11.659, 22.811], [1.555, 5.078, 22.823], [6.243, 3.779, 22.826], [0.656, 7.707, 22.816], [5.3, 6.383, 22.819], [8.066, 10.342, 22.782], [4.355, 8.999, 22.802], [0.198, 3.11, 24.376], [4.848, 1.808, 24.283], [1.159, 0.524, 24.234], [7.62, 5.739, 24.387], [3.884, 4.435, 24.23], [6.67, 8.358, 24.196], [2.944, 7.045, 24.253], [5.714, 10.973, 24.224], [2.085, 9.679, 24.227]]}, "structure_relaxed_in_r2scan": {"lattice_angstrom": [[8.311, 0.0, 0.0], [0.0, 11.803, 0.0], [-2.238, 5.348, 40.798]], "species": ["V", "V", "V", "V", "V", "V", "V", "V", "V", "Pt", "Pt", "Pt", "Pt", "Pt", "Pt", "Pt", "Pt", "Pt", "Pt", "Al", "Al", "Pt", "Pt", "Al", "Pt", "Pt", "As", "As", "Al", "Al", "As", "Pt", "As", "As", "In", "In", "As", "As", "As", "In", "In", "Al", "Al", "Al", "Al", "As", "As", "As", "As", "As", "As", "As", "As", "In", "In", "In", "In", "Al", "As", "Al", "As", "Al", "As", "Al", "As", "As", "As", "As", "As", "In", "In", "In", "In", "Al", "As", "Al", "As", "Al", "As", "Al", "As", "As", "As", "As", "As", "In", "In", "In", "In", "Al", "As", "Al", "As", "Al", "As", "Al", "As", "As", "As", "As", "In", "As", "In", "In", "In", "Al", "Al", "As", "Al", "As", "Al", "As", "As", "As", "As", "As", "As", "In", "In", "In", "In", "Pt", "Pt", "Pt", "Pt", "Pt", "As", "Al", "Al", "Pt", "Pt", "Pt", "Al", "Pt", "Pt", "Al", "As", "Pt", "Pt", "Pt", "Pt", "Pt", "Pt", "Pt", "Pt", "Pt", "Pt", "V", "V", "V", "V", "V", "V", "V", "V", "V", "Pt", "Pt", "Pt", "Pt", "Pt", "Pt", "Pt", "Pt", "Pt", "Pt", "Pt", "Pt", "Pt", "Pt", "Pt", "Pt", "Pt", "Pt", "V", "V", "V", "V", "V", "V", "V", "V", "V", "Pt", "Pt", "Pt", "Pt", "Pt", "Pt", "Pt", "Pt", "Pt", "Pt", "Pt", "Pt", "Pt", "Pt", "Pt", "Pt", "Pt", "Pt"], "cartesian_positions_angstrom": [[2.001, 4.996, -15.453], [4.84, 8.838, -15.338], [3.882, 11.417, -15.374], [0.071, 10.301, -15.344], [1.055, 7.508, -15.324], [7.438, 1.173, -15.328], [2.899, 2.416, -15.341], [5.671, 6.298, -15.277], [6.655, 3.634, -15.238], [0.739, 3.021, -13.952], [3.231, 6.971, -13.905], [4.218, 4.33, -13.913], [6.304, 11.044, -13.894], [8.111, 5.652, -13.909], [4.982, 1.641, -13.9], [7.216, 8.358, -13.833], [1.207, 0.335, -13.683], [1.745, 9.413, -13.6], [4.387, 9.34, -12.979], [2.019, 4.911, -12.756], [3.433, 11.652, -12.677], [5.756, 6.247, -12.535], [6.705, 3.391, -12.49], [8.132, 10.518, -12.283], [2.852, 2.505, -12.102], [1.285, 7.15, -11.868], [0.372, 1.79, -11.814], [3.82, 7.473, -11.503], [4.572, 4.419, -11.42], [7.844, 5.335, -11.354], [7.257, 7.845, -11.397], [5.422, 11.121, -11.283], [5.184, 1.746, -11.373], [0.023, 10.638, -9.571], [1.86, 8.683, -9.647], [2.086, 2.802, -9.523], [4.006, 10.395, -9.366], [8.321, 4.439, -9.146], [4.043, 4.511, -9.059], [6.251, 9.079, -9.173], [6.172, 3.007, -9.02], [0.05, 11.773, -7.335], [4.096, 11.747, -7.301], [0.054, 5.934, -7.22], [4.147, 6.022, -7.191], [2.068, 7.338, -7.335], [2.073, 1.351, -7.312], [6.277, 7.262, -7.28], [6.223, 1.2, -7.199], [8.311, 10.455, -5.194], [8.311, 4.554, -5.194], [4.156, 10.455, -5.194], [4.156, 4.554, -5.194], [6.233, 8.852, -5.194], [6.233, 2.951, -5.194], [2.078, 8.852, -5.194], [2.078, 2.951, -5.194], [8.311, 0.0, -3.117], [6.233, 7.249, -3.117], [8.311, 5.901, -3.117], [6.233, 1.348, -3.117], [4.156, 0.0, -3.117], [2.078, 7.249, -3.117], [4.156, 5.901, -3.117], [2.078, 1.348, -3.117], [8.311, 10.455, -1.039], [8.311, 4.554, -1.039], [4.156, 10.455, -1.039], [4.156, 4.554, -1.039], [6.233, 8.852, -1.039], [6.233, 2.951, -1.039], [2.078, 8.852, -1.039], [2.078, 2.951, -1.039], [8.311, 0.0, 1.039], [6.233, 7.249, 1.039], [8.311, 5.901, 1.039], [6.233, 1.348, 1.039], [4.156, 0.0, 1.039], [2.078, 7.249, 1.039], [4.156, 5.901, 1.039], [2.078, 1.348, 1.039], [8.311, 10.455, 3.117], [8.311, 4.554, 3.117], [4.156, 10.455, 3.117], [4.156, 4.554, 3.117], [6.233, 8.852, 3.117], [6.233, 2.951, 3.117], [2.078, 8.852, 3.117], [2.078, 2.951, 3.117], [8.311, 0.0, 5.194], [6.233, 7.249, 5.194], [8.311, 5.901, 5.194], [6.233, 1.348, 5.194], [4.156, 0.0, 5.194], [2.078, 7.249, 5.194], [4.156, 5.901, 5.194], [2.078, 1.348, 5.194], [0.012, 4.454, 7.182], [4.148, 4.499, 7.202], [4.217, 10.449, 7.26], [2.041, 9.004, 7.174], [8.251, 10.538, 7.336], [6.224, 2.911, 7.308], [6.273, 8.796, 7.35], [2.093, 2.889, 7.328], [4.079, 5.963, 9.152], [0.047, 5.882, 9.137], [2.029, 7.348, 9.15], [4.173, 11.832, 9.294], [6.243, 7.114, 9.419], [8.272, 11.798, 9.521], [2.085, 1.332, 9.45], [6.217, 1.44, 9.501], [3.269, 4.946, 11.226], [0.757, 4.94, 11.376], [8.025, 10.252, 11.478], [4.107, 10.567, 11.478], [1.622, 8.325, 11.567], [6.211, 2.795, 11.802], [2.546, 2.145, 11.941], [6.682, 7.738, 12.023], [4.164, 8.36, 12.498], [1.936, 10.969, 12.469], [0.217, 3.369, 13.092], [4.22, 3.931, 13.258], [0.429, 6.578, 13.239], [5.445, 11.518, 13.408], [3.068, 6.329, 13.425], [0.738, 0.985, 13.737], [7.772, 10.719, 13.973], [5.413, 6.519, 14.265], [6.661, 1.619, 14.185], [6.416, 4.156, 14.552], [2.564, 2.28, 14.787], [3.404, 11.516, 14.691], [4.314, 8.997, 14.825], [0.315, 8.493, 14.784], [1.737, 4.835, 14.876], [7.636, 5.818, 15.986], [4.232, 4.409, 15.981], [5.852, 11.01, 16.003], [3.126, 6.966, 16.033], [6.519, 8.324, 16.04], [8.286, 2.969, 15.964], [2.129, 9.56, 16.084], [1.026, 0.299, 16.089], [4.868, 1.766, 16.152], [2.537, 2.405, 17.377], [3.415, 11.692, 17.39], [8.018, 10.286, 17.435], [7.108, 1.16, 17.485], [1.582, 5.108, 17.383], [0.7, 7.697, 17.44], [6.248, 3.723, 17.482], [5.352, 6.342, 17.384], [4.338, 9.012, 17.546], [4.826, 1.815, 18.781], [1.134, 0.496, 18.734], [5.724, 10.972, 18.688], [3.875, 4.414, 18.659], [0.251, 3.114, 18.661], [2.972, 7.041, 18.713], [7.62, 5.722, 18.686], [2.051, 9.666, 18.74], [6.667, 8.348, 18.716], [2.518, 2.453, 20.144], [7.144, 1.157, 20.136], [3.434, 11.641, 20.15], [1.601, 5.061, 20.142], [6.226, 3.781, 20.134], [0.663, 7.699, 20.136], [5.291, 6.374, 20.119], [8.04, 10.331, 20.108], [4.361, 9.0, 20.14], [0.222, 3.089, 21.474], [4.829, 1.793, 21.469], [1.137, 0.493, 21.451], [7.593, 5.751, 21.458], [3.907, 4.433, 21.438], [6.668, 8.362, 21.445], [2.974, 7.038, 21.455], [5.742, 10.97, 21.462], [2.051, 9.679, 21.462], [2.514, 2.474, 22.81], [7.14, 1.142, 22.823], [3.442, 11.656, 22.816], [1.552, 5.069, 22.824], [6.24, 3.773, 22.83], [0.664, 7.691, 22.817], [5.305, 6.388, 22.812], [8.07, 10.328, 22.783], [4.358, 9.002, 22.808], [0.192, 3.106, 24.359], [4.851, 1.815, 24.274], [1.146, 0.516, 24.239], [7.61, 5.725, 24.361], [3.887, 4.435, 24.22], [6.662, 8.36, 24.206], [2.972, 7.048, 24.238], [5.722, 10.97, 24.212], [2.086, 9.673, 24.221]]}}, {"contact_face": "(001)", "contact_strains_percent": [3.7, 1.8], "area_angstrom2": 98.1, "formula": "Al28As52In24Pt70V27", "electron_barrier_eV": 0.5, "hole_barrier_eV": 0.86, "interface_energy_J_per_m2": 0.65, "rough_electron_barriers_at_the_semiconductors_upper_and_lower_faces_from_the_field_in_its_middle_eV": [0.44, 0.56], "depth_of_the_deepest_atom_whose_bonding_differs_from_the_bulks_angstrom": 4.1, "k_mesh": [4, 2, 1], "largest_force_eV_per_angstrom": 0.078, "relaxation_settled": true, "thickest_mixed_layer_angstrom": 3.2, "contact_atoms": 97, "contact_atoms_over_3.6_angstrom_from_the_semiconductors": 49, "structure_from_the_learned_potential": {"lattice_angstrom": [[8.311, 0.0, 0.0], [0.0, 11.803, 0.0], [3.194, -3.231, 40.512]], "species": ["V", "V", "V", "V", "V", "V", "V", "V", "V", "Pt", "Pt", "Pt", "Pt", "Pt", "Pt", "Pt", "Pt", "Pt", "Pt", "As", "As", "Al", "Pt", "Al", "Al", "Pt", "Pt", "Al", "Pt", "As", "As", "Pt", "As", "As", "As", "In", "As", "Pt", "In", "In", "In", "Al", "Al", "Al", "As", "Al", "As", "As", "As", "As", "As", "As", "As", "In", "In", "In", "In", "Al", "As", "Al", "As", "Al", "As", "Al", "As", "As", "As", "As", "As", "In", "In", "In", "In", "Al", "As", "Al", "As", "Al", "As", "Al", "As", "As", "As", "As", "As", "In", "In", "In", "In", "Al", "As", "Al", "As", "Al", "As", "Al", "As", "As", "As", "As", "As", "In", "In", "In", "In", "Al", "Al", "Al", "As", "Al", "As", "As", "As", "As", "As", "As", "As", "In", "Pt", "In", "In", "As", "Pt", "Pt", "Pt", "Pt", "Pt", "Pt", "As", "Al", "In", "Pt", "As", "Al", "Al", "Al", "As", "Pt", "Pt", "Pt", "Pt", "Pt", "Pt", "Pt", "Pt", "Pt", "Pt", "V", "V", "V", "V", "V", "V", "V", "V", "V", "Pt", "Pt", "Pt", "Pt", "Pt", "Pt", "Pt", "Pt", "Pt", "Pt", "Pt", "Pt", "Pt", "Pt", "Pt", "Pt", "Pt", "Pt", "V", "V", "V", "V", "V", "V", "V", "V", "V", "Pt", "Pt", "Pt", "Pt", "Pt", "Pt", "Pt", "Pt", "Pt", "Pt", "Pt", "Pt", "Pt", "Pt", "Pt", "Pt", "Pt", "Pt"], "cartesian_positions_angstrom": [[0.822, 5.513, -15.141], [5.995, 5.517, -15.115], [3.279, 1.638, -15.106], [5.998, 9.554, -15.04], [0.492, 1.673, -15.014], [6.15, 1.673, -14.985], [0.549, 9.528, -15.017], [3.429, 5.554, -14.962], [3.265, 9.523, -15.012], [4.598, 11.536, -13.769], [2.059, 7.455, -13.747], [1.874, 11.474, -13.674], [7.424, 11.527, -13.629], [4.793, 3.607, -13.576], [2.051, 3.683, -13.58], [7.66, 6.595, -13.47], [4.803, 7.544, -13.472], [7.604, 3.839, -13.486], [7.154, 9.014, -12.746], [3.373, 1.692, -12.46], [8.155, 1.742, -12.345], [5.852, 5.415, -12.241], [3.323, 9.639, -12.2], [0.814, 5.147, -11.809], [0.79, 10.134, -11.846], [3.372, 5.53, -11.882], [5.798, 1.466, -11.878], [5.69, 10.704, -11.744], [1.382, 7.706, -11.216], [7.283, 7.26, -10.925], [3.89, 7.674, -10.94], [1.644, 0.724, -10.972], [3.337, 11.004, -9.947], [-0.036, 11.192, -9.53], [3.991, 4.496, -9.573], [6.104, 2.856, -9.662], [-0.036, 4.412, -9.469], [5.747, 11.457, -9.435], [2.001, 2.776, -9.3], [5.854, 8.807, -9.198], [1.663, 9.082, -8.976], [8.278, 5.789, -7.372], [4.095, 5.792, -7.387], [4.34, 11.794, -7.278], [6.358, 1.456, -7.356], [0.146, 11.946, -7.172], [6.182, 7.142, -7.216], [2.021, 7.188, -7.225], [2.277, 1.319, -7.164], [8.311, 10.455, -5.194], [8.311, 4.554, -5.194], [4.156, 10.455, -5.194], [4.156, 4.554, -5.194], [6.233, 8.852, -5.194], [6.233, 2.951, -5.194], [2.078, 8.852, -5.194], [2.078, 2.951, -5.194], [8.311, 0.0, -3.117], [6.233, 7.249, -3.117], [8.311, 5.901, -3.117], [6.233, 1.348, -3.117], [4.156, 0.0, -3.117], [2.078, 7.249, -3.117], [4.156, 5.901, -3.117], [2.078, 1.348, -3.117], [8.311, 10.455, -1.039], [8.311, 4.554, -1.039], [4.156, 10.455, -1.039], [4.156, 4.554, -1.039], [6.233, 8.852, -1.039], [6.233, 2.951, -1.039], [2.078, 8.852, -1.039], [2.078, 2.951, -1.039], [8.311, 0.0, 1.039], [6.233, 7.249, 1.039], [8.311, 5.901, 1.039], [6.233, 1.348, 1.039], [4.156, 0.0, 1.039], [2.078, 7.249, 1.039], [4.156, 5.901, 1.039], [2.078, 1.348, 1.039], [8.311, 10.455, 3.117], [8.311, 4.554, 3.117], [4.156, 10.455, 3.117], [4.156, 4.554, 3.117], [6.233, 8.852, 3.117], [6.233, 2.951, 3.117], [2.078, 8.852, 3.117], [2.078, 2.951, 3.117], [8.311, 0.0, 5.194], [6.233, 7.249, 5.194], [8.311, 5.901, 5.194], [6.233, 1.348, 5.194], [4.156, 0.0, 5.194], [2.078, 7.249, 5.194], [4.156, 5.901, 5.194], [2.078, 1.348, 5.194], [0.033, 10.373, 7.199], [4.192, 10.42, 7.226], [4.188, 4.54, 7.279], [8.233, 4.591, 7.291], [2.028, 3.055, 7.222], [2.128, 8.83, 7.274], [6.262, 8.807, 7.312], [6.233, 2.884, 7.334], [0.048, 11.772, 9.163], [3.981, 11.848, 9.188], [4.138, 5.911, 9.326], [1.988, 1.485, 9.31], [0.046, 5.916, 9.389], [2.091, 7.26, 9.364], [6.21, 1.189, 9.404], [6.228, 7.325, 9.544], [3.215, 10.786, 11.275], [0.463, 4.382, 11.303], [0.69, 10.698, 11.412], [3.968, 4.746, 11.586], [7.182, 2.317, 11.603], [6.984, 5.969, 11.844], [2.378, 8.037, 11.886], [2.223, 1.528, 12.021], [6.317, 8.422, 12.045], [4.614, 2.602, 12.54], [4.57, 6.787, 12.836], [4.371, 9.698, 13.147], [2.032, 4.363, 13.196], [0.262, 9.124, 13.235], [-0.026, 0.416, 13.196], [5.416, 0.322, 13.361], [6.064, 4.579, 13.653], [0.245, 6.411, 14.041], [6.648, 2.312, 14.508], [2.316, 10.191, 14.574], [0.824, 2.458, 14.609], [6.888, 10.319, 14.655], [3.811, 2.265, 14.824], [3.279, 6.248, 14.899], [5.812, 6.518, 15.305], [5.089, 9.043, 15.785], [2.33, 0.548, 15.902], [7.874, 4.43, 15.932], [5.118, 12.025, 15.905], [7.885, 8.31, 15.914], [2.32, 4.104, 15.931], [5.104, 4.012, 16.039], [2.347, 8.25, 16.024], [7.925, 0.393, 16.033], [6.562, 2.31, 17.362], [0.973, 10.238, 17.397], [1.037, 6.259, 17.41], [3.787, 6.236, 17.402], [3.559, 10.266, 17.435], [0.93, 2.368, 17.484], [6.662, 10.253, 17.482], [3.737, 2.31, 17.537], [6.694, 6.261, 17.56], [5.158, 4.319, 18.709], [5.132, 0.366, 18.636], [5.144, 8.242, 18.523], [2.393, 4.327, 18.641], [2.346, 0.395, 18.669], [2.394, 8.226, 18.683], [7.916, 4.297, 18.677], [7.905, 0.405, 18.71], [7.921, 8.244, 18.627], [3.76, 2.345, 20.12], [3.765, 10.209, 20.08], [3.763, 6.282, 20.112], [1.0, 2.371, 20.129], [0.988, 10.204, 20.085], [0.982, 6.269, 20.093], [6.528, 2.336, 20.123], [6.523, 10.19, 20.079], [6.519, 6.319, 20.134], [2.37, 0.381, 21.451], [2.373, 8.243, 21.436], [2.376, 4.316, 21.478], [7.918, 0.377, 21.456], [7.952, 8.246, 21.44], [7.897, 4.314, 21.462], [5.156, 0.377, 21.44], [5.111, 8.248, 21.425], [5.171, 4.314, 21.454], [3.755, 2.347, 22.789], [3.749, 10.22, 22.764], [3.743, 6.27, 22.795], [0.995, 2.361, 22.803], [0.998, 10.229, 22.773], [0.996, 6.245, 22.787], [6.545, 2.342, 22.807], [6.522, 10.196, 22.739], [6.533, 6.282, 22.791], [2.385, 0.389, 24.253], [2.355, 8.252, 24.196], [2.376, 4.321, 24.364], [7.922, 0.334, 24.218], [7.911, 8.262, 24.13], [7.936, 4.328, 24.293], [5.166, 0.324, 24.202], [5.113, 8.256, 24.184], [5.139, 4.333, 24.159]]}, "structure_relaxed_in_r2scan": {"lattice_angstrom": [[8.311, 0.0, 0.0], [0.0, 11.803, 0.0], [3.184, -3.264, 40.505]], "species": ["V", "V", "V", "V", "V", "V", "V", "V", "V", "Pt", "Pt", "Pt", "Pt", "Pt", "Pt", "Pt", "Pt", "Pt", "Pt", "As", "As", "Al", "Pt", "Al", "Al", "Pt", "Pt", "Al", "Pt", "As", "As", "Pt", "As", "As", "As", "In", "As", "Pt", "In", "In", "In", "Al", "Al", "Al", "As", "Al", "As", "As", "As", "As", "As", "As", "As", "In", "In", "In", "In", "Al", "As", "Al", "As", "Al", "As", "Al", "As", "As", "As", "As", "As", "In", "In", "In", "In", "Al", "As", "Al", "As", "Al", "As", "Al", "As", "As", "As", "As", "As", "In", "In", "In", "In", "Al", "As", "Al", "As", "Al", "As", "Al", "As", "As", "As", "As", "As", "In", "In", "In", "In", "Al", "Al", "Al", "As", "Al", "As", "As", "As", "As", "As", "As", "As", "In", "Pt", "In", "In", "As", "Pt", "Pt", "Pt", "Pt", "Pt", "Pt", "As", "Al", "In", "Pt", "As", "Al", "Al", "Al", "As", "Pt", "Pt", "Pt", "Pt", "Pt", "Pt", "Pt", "Pt", "Pt", "Pt", "V", "V", "V", "V", "V", "V", "V", "V", "V", "Pt", "Pt", "Pt", "Pt", "Pt", "Pt", "Pt", "Pt", "Pt", "Pt", "Pt", "Pt", "Pt", "Pt", "Pt", "Pt", "Pt", "Pt", "V", "V", "V", "V", "V", "V", "V", "V", "V", "Pt", "Pt", "Pt", "Pt", "Pt", "Pt", "Pt", "Pt", "Pt", "Pt", "Pt", "Pt", "Pt", "Pt", "Pt", "Pt", "Pt", "Pt"], "cartesian_positions_angstrom": [[0.847, 5.537, -15.161], [5.982, 5.534, -15.116], [3.284, 1.667, -15.121], [5.932, 9.607, -15.07], [0.493, 1.686, -15.06], [6.196, 1.688, -15.042], [0.621, 9.54, -15.036], [3.397, 5.57, -14.981], [3.28, 9.559, -15.001], [4.594, 11.591, -13.787], [2.042, 7.486, -13.762], [1.884, 11.492, -13.691], [7.443, 11.619, -13.623], [4.844, 3.605, -13.604], [2.089, 3.673, -13.661], [7.669, 6.58, -13.514], [4.788, 7.533, -13.525], [7.652, 3.804, -13.504], [7.146, 9.018, -12.895], [3.235, 1.739, -12.435], [7.974, 1.76, -12.2], [5.925, 5.404, -12.24], [3.351, 9.64, -12.25], [0.846, 5.141, -11.881], [0.789, 10.076, -11.947], [3.415, 5.508, -11.959], [5.638, 1.469, -11.768], [5.726, 10.688, -11.81], [1.443, 7.682, -11.217], [7.319, 7.328, -10.967], [3.941, 7.661, -10.983], [1.546, 0.688, -10.98], [3.302, 10.991, -9.979], [-0.076, 11.158, -9.5], [3.983, 4.516, -9.552], [6.097, 2.894, -9.593], [-0.027, 4.441, -9.492], [5.708, 11.41, -9.463], [1.997, 2.772, -9.314], [5.866, 8.774, -9.208], [1.657, 9.061, -8.993], [8.292, 5.791, -7.385], [4.094, 5.802, -7.393], [4.343, 11.766, -7.296], [6.349, 1.443, -7.331], [0.136, 11.941, -7.176], [6.191, 7.14, -7.207], [2.024, 7.199, -7.212], [2.279, 1.306, -7.169], [8.311, 10.455, -5.194], [8.311, 4.554, -5.194], [4.156, 10.455, -5.194], [4.156, 4.554, -5.194], [6.233, 8.852, -5.194], [6.233, 2.951, -5.194], [2.078, 8.852, -5.194], [2.078, 2.951, -5.194], [8.311, 0.0, -3.117], [6.233, 7.249, -3.117], [8.311, 5.901, -3.117], [6.233, 1.348, -3.117], [4.156, 0.0, -3.117], [2.078, 7.249, -3.117], [4.156, 5.901, -3.117], [2.078, 1.348, -3.117], [8.311, 10.455, -1.039], [8.311, 4.554, -1.039], [4.156, 10.455, -1.039], [4.156, 4.554, -1.039], [6.233, 8.852, -1.039], [6.233, 2.951, -1.039], [2.078, 8.852, -1.039], [2.078, 2.951, -1.039], [8.311, 0.0, 1.039], [6.233, 7.249, 1.039], [8.311, 5.901, 1.039], [6.233, 1.348, 1.039], [4.156, 0.0, 1.039], [2.078, 7.249, 1.039], [4.156, 5.901, 1.039], [2.078, 1.348, 1.039], [8.311, 10.455, 3.117], [8.311, 4.554, 3.117], [4.156, 10.455, 3.117], [4.156, 4.554, 3.117], [6.233, 8.852, 3.117], [6.233, 2.951, 3.117], [2.078, 8.852, 3.117], [2.078, 2.951, 3.117], [8.311, 0.0, 5.194], [6.233, 7.249, 5.194], [8.311, 5.901, 5.194], [6.233, 1.348, 5.194], [4.156, 0.0, 5.194], [2.078, 7.249, 5.194], [4.156, 5.901, 5.194], [2.078, 1.348, 5.194], [0.041, 10.378, 7.197], [4.207, 10.431, 7.229], [4.2, 4.544, 7.277], [8.237, 4.586, 7.28], [2.041, 3.057, 7.23], [2.142, 8.836, 7.292], [6.273, 8.81, 7.311], [6.242, 2.881, 7.342], [0.069, 11.798, 9.158], [4.014, 11.862, 9.206], [4.141, 5.918, 9.33], [2.017, 1.493, 9.315], [0.028, 5.903, 9.386], [2.077, 7.248, 9.372], [6.238, 1.22, 9.431], [6.212, 7.348, 9.547], [3.206, 10.678, 11.202], [0.493, 4.364, 11.28], [0.692, 10.696, 11.399], [4.017, 4.76, 11.594], [7.213, 2.3, 11.688], [6.956, 5.9, 11.803], [2.309, 7.985, 11.913], [2.262, 1.455, 12.044], [6.255, 8.407, 12.059], [4.602, 2.593, 12.538], [4.525, 6.813, 12.843], [4.342, 9.72, 13.151], [2.058, 4.523, 13.185], [0.266, 9.17, 13.255], [0.04, 0.379, 13.256], [5.396, 0.304, 13.362], [6.098, 4.558, 13.676], [0.204, 6.442, 14.014], [6.66, 2.282, 14.532], [2.328, 10.197, 14.598], [0.851, 2.482, 14.591], [6.887, 10.328, 14.693], [3.845, 2.254, 14.822], [3.328, 6.166, 14.97], [5.88, 6.527, 15.262], [5.055, 9.02, 15.761], [2.332, 0.605, 15.909], [7.87, 4.468, 15.933], [5.124, 12.004, 15.907], [7.904, 8.344, 15.92], [2.304, 4.031, 15.937], [5.103, 4.02, 16.026], [2.359, 8.215, 16.032], [7.934, 0.383, 16.047], [6.492, 2.292, 17.385], [0.976, 10.218, 17.389], [0.985, 6.242, 17.416], [3.741, 6.247, 17.456], [3.59, 10.267, 17.469], [0.915, 2.352, 17.513], [6.629, 10.235, 17.49], [3.782, 2.302, 17.54], [6.693, 6.245, 17.549], [5.149, 4.319, 18.691], [5.126, 0.337, 18.625], [5.128, 8.241, 18.495], [2.37, 4.296, 18.642], [2.335, 0.391, 18.666], [2.388, 8.226, 18.684], [7.89, 4.271, 18.661], [7.907, 0.372, 18.703], [7.908, 8.245, 18.605], [3.755, 2.326, 20.102], [3.754, 10.199, 20.088], [3.75, 6.279, 20.101], [0.982, 2.359, 20.12], [0.982, 10.184, 20.081], [0.967, 6.253, 20.079], [6.514, 2.314, 20.107], [6.512, 10.172, 20.072], [6.498, 6.319, 20.117], [2.36, 0.388, 21.443], [2.354, 8.223, 21.44], [2.38, 4.295, 21.463], [7.898, 0.359, 21.449], [7.965, 8.234, 21.436], [7.856, 4.307, 21.449], [5.145, 0.354, 21.431], [5.083, 8.244, 21.436], [5.174, 4.309, 21.441], [3.739, 2.34, 22.769], [3.728, 10.218, 22.77], [3.742, 6.249, 22.785], [0.987, 2.359, 22.795], [0.998, 10.225, 22.764], [0.995, 6.222, 22.773], [6.538, 2.343, 22.782], [6.51, 10.189, 22.731], [6.534, 6.262, 22.776], [2.371, 0.408, 24.238], [2.361, 8.204, 24.195], [2.37, 4.32, 24.345], [7.909, 0.334, 24.197], [7.925, 8.256, 24.099], [7.922, 4.304, 24.279], [5.158, 0.325, 24.157], [5.108, 8.244, 24.164], [5.13, 4.312, 24.135]]}}, {"contact_face": "(013)", "contact_strains_percent": [2.1, -0.1], "area_angstrom2": 98.1, "formula": "Al29As52In24Pt62V27", "electron_barrier_eV": 0.36, "hole_barrier_eV": 1.0, "interface_energy_J_per_m2": 0.85, "k_mesh": [4, 2, 1], "largest_force_eV_per_angstrom": 0.039, "relaxation_settled": true, "thickest_mixed_layer_angstrom": 2.2, "contact_atoms": 89, "contact_atoms_over_3.6_angstrom_from_the_semiconductors": 52, "structure_from_the_learned_potential": {"lattice_angstrom": [[4.156, 5.901, 0.0], [-12.467, 5.901, 0.0], [-3.025, 4.294, 40.214]], "species": ["Pt", "Pt", "V", "Pt", "Pt", "V", "Pt", "Pt", "Pt", "V", "V", "V", "Pt", "Pt", "Pt", "V", "V", "Al", "Pt", "V", "V", "Pt", "Pt", "Pt", "Pt", "Pt", "Pt", "Pt", "Pt", "Pt", "As", "Al", "As", "Al", "Pt", "As", "As", "Al", "As", "As", "As", "As", "In", "In", "In", "In", "Al", "Al", "Al", "Al", "As", "As", "As", "As", "As", "As", "As", "As", "In", "In", "In", "In", "Al", "As", "Al", "As", "Al", "As", "Al", "As", "As", "As", "As", "As", "In", "In", "In", "In", "Al", "As", "Al", "As", "Al", "As", "Al", "As", "As", "As", "As", "As", "In", "In", "In", "In", "Al", "As", "Al", "As", "Al", "As", "Al", "As", "As", "As", "As", "As", "In", "In", "In", "In", "Al", "Al", "Al", "Al", "As", "As", "As", "As", "As", "In", "As", "As", "In", "In", "As", "In", "As", "Al", "Al", "As", "As", "As", "Al", "Pt", "Pt", "Pt", "Al", "Pt", "Pt", "Pt", "Pt", "Pt", "Pt", "Pt", "Pt", "V", "V", "Al", "V", "Pt", "Pt", "Pt", "Pt", "V", "Pt", "V", "V", "Pt", "Pt", "Pt", "V", "Pt", "Pt", "V", "Pt", "Pt", "Pt", "Pt", "Pt", "V", "V", "V", "V", "V", "Pt", "Pt", "Pt", "Pt", "Pt", "Pt", "Pt", "Pt", "Pt", "Pt", "V", "V", "V", "V", "V", "Pt", "Pt", "Pt", "Pt", "Pt"], "cartesian_positions_angstrom": [[-2.333, 3.844, -15.82], [-9.809, 7.428, -15.805], [-2.682, 6.574, -15.808], [-7.324, 6.238, -15.767], [-4.866, 5.054, -15.751], [2.341, 4.28, -15.78], [-7.915, 11.669, -15.792], [0.162, 2.698, -15.769], [-0.472, 8.108, -15.781], [-7.61, 8.959, -15.73], [-5.143, 7.775, -15.708], [-0.094, 5.374, -15.736], [2.08, 6.941, -15.724], [-2.936, 9.269, -15.706], [-5.452, 10.454, -15.696], [-3.111, 2.389, -13.747], [-10.496, 6.055, -13.726], [-8.011, 4.618, -13.635], [-1.085, 6.619, -13.633], [-5.476, 3.382, -13.572], [-0.302, 1.127, -13.549], [-8.529, 10.328, -13.516], [-8.296, 7.532, -13.508], [1.701, 2.86, -13.511], [-3.36, 4.877, -13.467], [-3.616, 7.838, -13.475], [-0.883, 3.777, -13.355], [1.49, 5.643, -13.37], [-5.852, 6.025, -13.264], [-6.027, 9.221, -13.233], [-1.884, 1.772, -11.776], [-0.247, 5.392, -11.614], [-10.943, 7.359, -11.553], [-4.026, 6.106, -11.5], [-8.988, 5.694, -11.521], [-1.929, 7.696, -11.498], [-6.858, 7.397, -11.524], [-7.24, 10.706, -11.478], [-8.409, 4.548, -9.4], [-4.081, 4.767, -9.379], [-0.016, 4.598, -9.32], [-8.267, 10.336, -9.295], [-2.108, 2.995, -9.385], [-10.427, 8.864, -9.386], [-6.182, 3.219, -9.282], [-6.19, 8.704, -9.138], [-8.384, 5.83, -7.287], [-8.306, 11.796, -7.276], [-0.005, 5.946, -7.245], [-4.08, 5.936, -7.226], [-2.074, 1.356, -7.325], [-2.04, 7.336, -7.32], [-10.406, 7.251, -7.308], [-6.254, 7.087, -7.165], [-8.311, 4.554, -5.194], [-4.156, 4.554, -5.194], [-8.311, 10.455, -5.194], [0.0, 4.554, -5.194], [-6.233, 8.852, -5.194], [-6.233, 2.951, -5.194], [2.078, 2.951, -5.194], [-2.078, 2.951, -5.194], [-8.311, 5.901, -3.117], [-6.233, 7.249, -3.117], [-4.156, 5.901, -3.117], [-2.078, 7.249, -3.117], [4.156, 5.901, -3.117], [-10.389, 7.249, -3.117], [0.0, 5.901, -3.117], [-2.078, 1.348, -3.117], [-8.311, 4.554, -1.039], [-4.156, 4.554, -1.039], [-8.311, 10.455, -1.039], [0.0, 4.554, -1.039], [-6.233, 8.852, -1.039], [-6.233, 2.951, -1.039], [2.078, 2.951, -1.039], [-2.078, 2.951, -1.039], [-8.311, 5.901, 1.039], [-6.233, 7.249, 1.039], [-4.156, 5.901, 1.039], [-2.078, 7.249, 1.039], [4.156, 5.901, 1.039], [-10.389, 7.249, 1.039], [0.0, 5.901, 1.039], [-2.078, 1.348, 1.039], [-8.311, 4.554, 3.117], [-4.156, 4.554, 3.117], [-8.311, 10.455, 3.117], [0.0, 4.554, 3.117], [-6.233, 8.852, 3.117], [-6.233, 2.951, 3.117], [2.078, 2.951, 3.117], [-2.078, 2.951, 3.117], [-8.311, 5.901, 5.194], [-6.233, 7.249, 5.194], [-4.156, 5.901, 5.194], [-2.078, 7.249, 5.194], [4.156, 5.901, 5.194], [-10.389, 7.249, 5.194], [0.0, 5.901, 5.194], [-2.078, 1.348, 5.194], [-8.326, 4.5, 7.22], [-8.341, 10.425, 7.265], [0.013, 4.573, 7.281], [-4.133, 4.581, 7.318], [-2.064, 2.976, 7.243], [-2.049, 8.862, 7.278], [-6.261, 8.83, 7.268], [-10.418, 8.828, 7.282], [-8.372, 5.84, 9.252], [-8.35, 11.765, 9.319], [0.042, 5.94, 9.332], [-4.13, 5.96, 9.382], [-6.286, 7.16, 9.32], [-2.052, 1.392, 9.35], [-10.441, 7.185, 9.36], [-2.014, 7.308, 9.418], [-8.391, 4.385, 11.231], [-2.019, 3.148, 11.288], [-8.427, 10.29, 11.343], [0.116, 4.646, 11.43], [-6.322, 8.733, 11.386], [-10.489, 8.677, 11.518], [-4.014, 4.826, 11.637], [-2.144, 8.704, 11.677], [-2.838, 6.534, 13.147], [-8.295, 5.33, 13.454], [-0.097, 5.969, 13.53], [-6.296, 7.059, 13.55], [-10.442, 6.913, 13.569], [-2.167, 1.851, 13.592], [-8.584, 11.015, 13.631], [-5.57, 4.496, 13.635], [-4.308, 7.062, 15.156], [0.166, 7.87, 15.236], [-2.283, 8.698, 15.396], [-1.849, 5.84, 15.374], [2.845, 6.386, 15.418], [-4.571, 9.939, 15.456], [-7.033, 11.053, 15.467], [0.918, 2.052, 15.484], [-9.318, 9.467, 15.518], [0.632, 4.729, 15.518], [-6.829, 8.314, 15.598], [-1.456, 3.166, 15.626], [-6.732, 5.662, 15.671], [-4.043, 4.469, 15.663], [-9.058, 6.763, 15.695], [-5.012, 5.718, 17.656], [-2.486, 4.485, 17.692], [-4.81, 2.786, 17.675], [-7.229, 3.994, 17.714], [-0.296, 6.024, 17.712], [-2.293, 1.693, 17.707], [-7.77, 9.615, 17.764], [2.191, 4.865, 17.769], [0.007, 3.308, 17.775], [-9.945, 8.068, 17.803], [-7.476, 6.895, 17.805], [-5.28, 8.392, 17.778], [-12.26, 6.375, 17.802], [-9.71, 5.24, 17.82], [-2.815, 7.142, 17.797], [-6.221, 9.664, 19.95], [-8.726, 10.85, 19.956], [1.256, 6.143, 19.914], [-1.228, 7.319, 19.917], [-3.717, 8.5, 19.931], [-10.685, 6.482, 20.001], [-0.716, 1.762, 19.964], [-3.204, 2.954, 19.947], [-5.672, 4.127, 19.935], [-8.161, 5.301, 20.006], [-8.476, 8.058, 20.098], [1.501, 3.329, 20.09], [-0.98, 4.513, 20.022], [-3.477, 5.689, 19.989], [-5.955, 6.87, 20.062], [-9.151, 6.51, 22.159], [0.834, 1.808, 22.184], [-1.641, 2.998, 22.13], [-4.134, 4.19, 22.115], [-6.618, 5.349, 22.16], [-9.441, 9.27, 22.268], [0.533, 4.569, 22.233], [-1.926, 5.739, 22.196], [-4.39, 6.899, 22.218], [-6.917, 8.083, 22.222], [-7.24, 10.798, 22.293], [2.742, 6.095, 22.289], [0.274, 7.292, 22.273], [-2.218, 8.452, 22.268], [-4.713, 9.633, 22.28]]}, "structure_relaxed_in_r2scan": {"lattice_angstrom": [[4.156, 5.901, 0.0], [-12.467, 5.901, 0.0], [-2.982, 4.297, 40.207]], "species": ["Pt", "Pt", "V", "Pt", "Pt", "V", "Pt", "Pt", "Pt", "V", "V", "V", "Pt", "Pt", "Pt", "V", "V", "Al", "Pt", "V", "V", "Pt", "Pt", "Pt", "Pt", "Pt", "Pt", "Pt", "Pt", "Pt", "As", "Al", "As", "Al", "Pt", "As", "As", "Al", "As", "As", "As", "As", "In", "In", "In", "In", "Al", "Al", "Al", "Al", "As", "As", "As", "As", "As", "As", "As", "As", "In", "In", "In", "In", "Al", "As", "Al", "As", "Al", "As", "Al", "As", "As", "As", "As", "As", "In", "In", "In", "In", "Al", "As", "Al", "As", "Al", "As", "Al", "As", "As", "As", "As", "As", "In", "In", "In", "In", "Al", "As", "Al", "As", "Al", "As", "Al", "As", "As", "As", "As", "As", "In", "In", "In", "In", "Al", "Al", "Al", "Al", "As", "As", "As", "As", "As", "In", "As", "As", "In", "In", "As", "In", "As", "Al", "Al", "As", "As", "As", "Al", "Pt", "Pt", "Pt", "Al", "Pt", "Pt", "Pt", "Pt", "Pt", "Pt", "Pt", "Pt", "V", "V", "Al", "V", "Pt", "Pt", "Pt", "Pt", "V", "Pt", "V", "V", "Pt", "Pt", "Pt", "V", "Pt", "Pt", "V", "Pt", "Pt", "Pt", "Pt", "Pt", "V", "V", "V", "V", "V", "Pt", "Pt", "Pt", "Pt", "Pt", "Pt", "Pt", "Pt", "Pt", "Pt", "V", "V", "V", "V", "V", "Pt", "Pt", "Pt", "Pt", "Pt"], "cartesian_positions_angstrom": [[-2.348, 3.842, -15.787], [-9.814, 7.399, -15.797], [-2.664, 6.584, -15.791], [-7.322, 6.231, -15.793], [-4.873, 5.07, -15.742], [2.31, 4.26, -15.758], [-7.93, 11.688, -15.814], [0.132, 2.678, -15.78], [-0.474, 8.118, -15.736], [-7.622, 8.95, -15.713], [-5.151, 7.775, -15.77], [-0.146, 5.382, -15.712], [2.054, 6.932, -15.753], [-2.939, 9.297, -15.715], [-5.476, 10.474, -15.73], [-3.076, 2.364, -13.722], [-10.524, 6.031, -13.726], [-8.05, 4.648, -13.64], [-1.068, 6.662, -13.54], [-5.527, 3.431, -13.597], [-0.315, 1.11, -13.556], [-8.523, 10.32, -13.565], [-8.29, 7.494, -13.535], [1.71, 2.823, -13.547], [-3.372, 4.874, -13.444], [-3.664, 7.816, -13.547], [-0.886, 3.795, -13.401], [1.505, 5.636, -13.429], [-5.847, 6.019, -13.265], [-6.04, 9.195, -13.328], [-1.864, 1.796, -11.743], [-0.131, 5.3, -11.649], [-11.036, 7.349, -11.554], [-4.032, 6.108, -11.5], [-9.027, 5.743, -11.479], [-2.05, 7.863, -11.582], [-6.86, 7.396, -11.522], [-7.258, 10.666, -11.509], [-8.412, 4.564, -9.385], [-4.061, 4.767, -9.369], [0.012, 4.611, -9.312], [-8.277, 10.32, -9.31], [-2.08, 3.002, -9.383], [-10.425, 8.826, -9.407], [-6.184, 3.242, -9.268], [-6.178, 8.709, -9.159], [-8.373, 5.838, -7.291], [-8.295, 11.779, -7.295], [0.011, 5.962, -7.246], [-4.078, 5.94, -7.229], [-2.054, 1.366, -7.316], [-2.035, 7.341, -7.319], [-10.404, 7.25, -7.298], [-6.244, 7.106, -7.162], [-8.311, 4.554, -5.194], [-4.156, 4.554, -5.194], [-8.311, 10.455, -5.194], [0.0, 4.554, -5.194], [-6.233, 8.852, -5.194], [-6.233, 2.951, -5.194], [2.078, 2.951, -5.194], [-2.078, 2.951, -5.194], [-8.311, 5.901, -3.117], [-6.233, 7.249, -3.117], [-4.156, 5.901, -3.117], [-2.078, 7.249, -3.117], [4.156, 5.901, -3.117], [-10.389, 7.249, -3.117], [0.0, 5.901, -3.117], [-2.078, 1.348, -3.117], [-8.311, 4.554, -1.039], [-4.156, 4.554, -1.039], [-8.311, 10.455, -1.039], [0.0, 4.554, -1.039], [-6.233, 8.852, -1.039], [-6.233, 2.951, -1.039], [2.078, 2.951, -1.039], [-2.078, 2.951, -1.039], [-8.311, 5.901, 1.039], [-6.233, 7.249, 1.039], [-4.156, 5.901, 1.039], [-2.078, 7.249, 1.039], [4.156, 5.901, 1.039], [-10.389, 7.249, 1.039], [0.0, 5.901, 1.039], [-2.078, 1.348, 1.039], [-8.311, 4.554, 3.117], [-4.156, 4.554, 3.117], [-8.311, 10.455, 3.117], [0.0, 4.554, 3.117], [-6.233, 8.852, 3.117], [-6.233, 2.951, 3.117], [2.078, 2.951, 3.117], [-2.078, 2.951, 3.117], [-8.311, 5.901, 5.194], [-6.233, 7.249, 5.194], [-4.156, 5.901, 5.194], [-2.078, 7.249, 5.194], [4.156, 5.901, 5.194], [-10.389, 7.249, 5.194], [0.0, 5.901, 5.194], [-2.078, 1.348, 5.194], [-8.33, 4.509, 7.218], [-8.344, 10.433, 7.26], [0.009, 4.572, 7.273], [-4.141, 4.578, 7.308], [-2.069, 2.968, 7.261], [-2.058, 8.858, 7.29], [-6.265, 8.832, 7.281], [-10.42, 8.827, 7.294], [-8.38, 5.851, 9.263], [-8.357, 11.775, 9.329], [0.024, 5.942, 9.334], [-4.146, 5.942, 9.402], [-6.29, 7.174, 9.322], [-2.067, 1.403, 9.369], [-10.446, 7.205, 9.366], [-2.04, 7.303, 9.41], [-8.385, 4.384, 11.218], [-2.057, 3.168, 11.323], [-8.438, 10.287, 11.327], [0.081, 4.664, 11.43], [-6.323, 8.745, 11.4], [-10.514, 8.699, 11.54], [-4.08, 4.806, 11.642], [-2.146, 8.666, 11.696], [-2.831, 6.49, 13.173], [-8.267, 5.34, 13.436], [-0.044, 5.978, 13.554], [-6.224, 7.15, 13.578], [-10.494, 6.896, 13.537], [-2.189, 1.809, 13.571], [-8.497, 11.073, 13.61], [-5.658, 4.514, 13.618], [-4.257, 7.104, 15.225], [0.196, 7.831, 15.305], [-2.235, 8.724, 15.424], [-1.848, 5.851, 15.403], [2.861, 6.348, 15.435], [-4.575, 9.937, 15.418], [-7.042, 11.035, 15.538], [0.936, 2.06, 15.507], [-9.3, 9.436, 15.473], [0.614, 4.719, 15.526], [-6.832, 8.306, 15.65], [-1.449, 3.125, 15.598], [-6.716, 5.678, 15.66], [-4.041, 4.45, 15.63], [-9.034, 6.747, 15.687], [-5.012, 5.713, 17.659], [-2.497, 4.462, 17.676], [-4.808, 2.794, 17.7], [-7.224, 4.011, 17.696], [-0.322, 6.008, 17.721], [-2.283, 1.687, 17.699], [-7.774, 9.616, 17.735], [2.213, 4.87, 17.749], [-0.002, 3.302, 17.764], [-9.944, 8.059, 17.78], [-7.492, 6.872, 17.799], [-5.258, 8.383, 17.772], [-12.249, 6.393, 17.825], [-9.706, 5.256, 17.802], [-2.812, 7.149, 17.786], [-6.206, 9.653, 19.935], [-8.723, 10.827, 19.946], [1.272, 6.131, 19.906], [-1.214, 7.318, 19.924], [-3.694, 8.498, 19.915], [-10.671, 6.476, 19.995], [-0.689, 1.748, 19.966], [-3.181, 2.949, 19.923], [-5.677, 4.14, 19.924], [-8.174, 5.304, 20.001], [-8.472, 8.046, 20.099], [1.511, 3.308, 20.079], [-0.969, 4.516, 20.0], [-3.465, 5.698, 19.965], [-5.953, 6.875, 20.046], [-9.122, 6.498, 22.178], [0.847, 1.802, 22.193], [-1.638, 3.003, 22.106], [-4.119, 4.187, 22.081], [-6.606, 5.348, 22.151], [-9.426, 9.266, 22.269], [0.556, 4.556, 22.221], [-1.929, 5.741, 22.196], [-4.38, 6.89, 22.216], [-6.897, 8.071, 22.227], [-7.22, 10.793, 22.27], [2.756, 6.105, 22.259], [0.279, 7.288, 22.263], [-2.206, 8.464, 22.274], [-4.703, 9.611, 22.26]]}}, {"contact_face": "(101)", "contact_strains_percent": [3.7, -5.5], "area_angstrom2": 49.0, "formula": "Al14As26In13Pt29V12", "electron_barrier_eV": 0.78, "hole_barrier_eV": 0.58, "interface_energy_J_per_m2": 0.53, "rough_electron_barriers_at_the_semiconductors_upper_and_lower_faces_from_the_field_in_its_middle_eV": [0.69, 0.88], "k_mesh": [4, 4, 1], "largest_force_eV_per_angstrom": 0.106, "relaxation_settled": true, "thickest_mixed_layer_angstrom": 1.3, "contact_atoms": 41, "contact_atoms_over_3.6_angstrom_from_the_semiconductors": 20, "structure_from_the_learned_potential": {"lattice_angstrom": [[4.156, 5.901, 0.0], [-4.156, 5.901, 0.0], [-1.212, 3.182, 38.722]], "species": ["Pt", "Pt", "Pt", "V", "V", "V", "Al", "Pt", "Pt", "Pt", "Pt", "Pt", "As", "Al", "In", "As", "In", "As", "In", "As", "Al", "As", "Al", "As", "As", "As", "In", "In", "Al", "As", "Al", "As", "As", "As", "In", "In", "Al", "As", "Al", "As", "As", "As", "In", "In", "Al", "As", "Al", "As", "As", "As", "In", "In", "Al", "Al", "As", "As", "As", "As", "In", "In", "Al", "Al", "As", "Pt", "As", "Pt", "Pt", "Pt", "Pt", "Pt", "V", "V", "V", "Pt", "Pt", "Pt", "Pt", "Pt", "Pt", "V", "V", "V", "Pt", "Pt", "Pt", "Pt", "Pt", "Pt", "V", "V", "V", "Pt", "Pt", "Pt"], "cartesian_positions_angstrom": [[-1.015, 4.036, -15.334], [3.149, 5.97, -15.251], [-1.024, 8.063, -15.177], [-2.594, 6.082, -14.636], [1.401, 4.054, -14.609], [1.585, 7.9, -14.581], [-0.141, 9.932, -13.673], [-0.143, 6.053, -13.563], [-0.171, 2.08, -13.452], [-1.993, 4.078, -12.8], [2.429, 5.618, -12.6], [-1.798, 8.494, -12.342], [-2.907, 6.306, -12.087], [0.449, 4.251, -11.866], [0.795, 7.801, -11.703], [3.53, 6.269, -10.508], [-2.023, 8.7, -9.61], [0.072, 4.5, -9.39], [2.146, 8.866, -9.457], [-0.053, 10.375, -9.014], [0.004, 5.881, -7.309], [-2.062, 7.255, -7.362], [-0.021, 11.894, -7.147], [2.04, 7.292, -7.298], [0.0, 10.455, -5.194], [0.0, 4.554, -5.194], [2.078, 2.951, -5.194], [2.078, 8.852, -5.194], [4.156, 5.901, -3.117], [-2.078, 7.249, -3.117], [0.0, 5.901, -3.117], [2.078, 7.249, -3.117], [0.0, 10.455, -1.039], [0.0, 4.554, -1.039], [2.078, 2.951, -1.039], [2.078, 8.852, -1.039], [4.156, 5.901, 1.039], [-2.078, 7.249, 1.039], [0.0, 5.901, 1.039], [2.078, 7.249, 1.039], [0.0, 10.455, 3.117], [0.0, 4.554, 3.117], [2.078, 2.951, 3.117], [2.078, 8.852, 3.117], [4.156, 5.901, 5.194], [-2.078, 7.249, 5.194], [0.0, 5.901, 5.194], [2.078, 7.249, 5.194], [-0.008, 10.404, 7.177], [0.005, 4.55, 7.293], [-2.093, 8.82, 7.312], [2.085, 8.83, 7.316], [-0.013, 11.776, 9.181], [0.02, 5.877, 9.386], [-2.094, 7.182, 9.393], [2.098, 7.23, 9.432], [-0.136, 10.22, 11.007], [0.06, 4.58, 11.483], [2.117, 8.882, 11.499], [-2.248, 8.573, 11.643], [-3.422, 5.274, 13.01], [-0.62, 5.268, 13.828], [3.22, 7.317, 13.945], [-2.466, 7.212, 14.028], [-0.838, 9.141, 14.179], [1.711, 9.283, 14.298], [1.816, 5.288, 14.659], [0.073, 3.301, 15.454], [0.005, 7.161, 15.465], [0.233, 11.235, 15.568], [2.574, 7.222, 16.48], [-1.602, 9.214, 16.55], [-1.57, 5.256, 16.584], [0.962, 9.16, 17.204], [-3.187, 7.278, 17.23], [0.956, 5.264, 17.27], [3.434, 5.27, 18.172], [-0.74, 3.296, 18.154], [-0.732, 7.233, 18.157], [-2.346, 5.269, 19.043], [1.804, 3.301, 19.102], [1.804, 7.234, 19.086], [0.199, 5.264, 19.895], [0.199, 9.205, 19.882], [0.198, 1.33, 19.892], [2.67, 5.278, 20.819], [-1.481, 3.291, 20.798], [-1.474, 7.23, 20.778], [-3.082, 5.268, 21.585], [1.073, 3.292, 21.568], [1.063, 7.24, 21.629], [-0.54, 5.246, 22.528], [-0.554, 9.227, 22.511], [-0.552, 1.323, 22.548]]}, "structure_relaxed_in_r2scan": {"lattice_angstrom": [[4.156, 5.901, 0.0], [-4.156, 5.901, 0.0], [-1.182, 3.22, 38.699]], "species": ["Pt", "Pt", "Pt", "V", "V", "V", "Al", "Pt", "Pt", "Pt", "Pt", "Pt", "As", "Al", "In", "As", "In", "As", "In", "As", "Al", "As", "Al", "As", "As", "As", "In", "In", "Al", "As", "Al", "As", "As", "As", "In", "In", "Al", "As", "Al", "As", "As", "As", "In", "In", "Al", "As", "Al", "As", "As", "As", "In", "In", "Al", "Al", "As", "As", "As", "As", "In", "In", "Al", "Al", "As", "Pt", "As", "Pt", "Pt", "Pt", "Pt", "Pt", "V", "V", "V", "Pt", "Pt", "Pt", "Pt", "Pt", "Pt", "V", "V", "V", "Pt", "Pt", "Pt", "Pt", "Pt", "Pt", "V", "V", "V", "Pt", "Pt", "Pt"], "cartesian_positions_angstrom": [[-1.028, 4.007, -15.297], [3.14, 5.941, -15.261], [-1.03, 8.042, -15.194], [-2.583, 6.046, -14.629], [1.405, 4.037, -14.559], [1.591, 7.875, -14.574], [-0.142, 9.918, -13.69], [-0.162, 6.026, -13.591], [-0.176, 2.066, -13.478], [-1.991, 4.064, -12.762], [2.461, 5.657, -12.607], [-1.809, 8.518, -12.345], [-2.926, 6.331, -12.078], [0.477, 4.284, -11.851], [0.79, 7.776, -11.723], [3.561, 6.256, -10.463], [-2.007, 8.683, -9.602], [0.116, 4.534, -9.384], [2.188, 8.912, -9.478], [-0.033, 10.339, -8.999], [0.012, 5.898, -7.292], [-2.068, 7.247, -7.348], [-0.027, 11.886, -7.152], [2.041, 7.314, -7.317], [0.0, 10.455, -5.194], [0.0, 4.554, -5.194], [2.078, 2.951, -5.194], [2.078, 8.852, -5.194], [4.156, 5.901, -3.117], [-2.078, 7.249, -3.117], [0.0, 5.901, -3.117], [2.078, 7.249, -3.117], [0.0, 10.455, -1.039], [0.0, 4.554, -1.039], [2.078, 2.951, -1.039], [2.078, 8.852, -1.039], [4.156, 5.901, 1.039], [-2.078, 7.249, 1.039], [0.0, 5.901, 1.039], [2.078, 7.249, 1.039], [0.0, 10.455, 3.117], [0.0, 4.554, 3.117], [2.078, 2.951, 3.117], [2.078, 8.852, 3.117], [4.156, 5.901, 5.194], [-2.078, 7.249, 5.194], [0.0, 5.901, 5.194], [2.078, 7.249, 5.194], [-0.0, 10.394, 7.173], [0.008, 4.55, 7.295], [-2.089, 8.819, 7.304], [2.095, 8.818, 7.322], [0.001, 11.755, 9.176], [0.018, 5.863, 9.393], [-2.089, 7.174, 9.368], [2.108, 7.212, 9.429], [-0.129, 10.187, 11.001], [0.083, 4.586, 11.509], [2.147, 8.881, 11.494], [-2.233, 8.551, 11.626], [-3.491, 5.268, 13.011], [-0.674, 5.289, 13.857], [3.198, 7.355, 13.984], [-2.486, 7.2, 14.01], [-0.874, 9.133, 14.2], [1.68, 9.301, 14.326], [1.781, 5.298, 14.623], [0.071, 3.304, 15.482], [-0.01, 7.176, 15.505], [0.21, 11.246, 15.57], [2.548, 7.228, 16.51], [-1.618, 9.232, 16.572], [-1.604, 5.255, 16.594], [0.958, 9.158, 17.221], [-3.19, 7.292, 17.226], [0.941, 5.28, 17.263], [3.431, 5.272, 18.171], [-0.742, 3.31, 18.177], [-0.749, 7.249, 18.2], [-2.34, 5.27, 19.014], [1.791, 3.3, 19.098], [1.8, 7.257, 19.071], [0.216, 5.273, 19.892], [0.2, 9.218, 19.89], [0.215, 1.336, 19.872], [2.689, 5.288, 20.802], [-1.47, 3.307, 20.78], [-1.464, 7.232, 20.789], [-3.089, 5.279, 21.621], [1.099, 3.316, 21.559], [1.087, 7.251, 21.62], [-0.517, 5.252, 22.499], [-0.532, 9.232, 22.487], [-0.522, 1.347, 22.501]]}}], "notes_on_the_results": {"notes": ["in 3 of its 4 cells the two crystals have mixed, so the interface isn't abrupt: the barrier there is that of the mixed layer found, and not of the contact's own crystal and face, and the interface energy includes the heat of that reaction, as far as this thin cell and short search let it go", "the search could add or remove atoms at the chemical potentials given, as if from a reservoir, and the interface energy includes what that gained; had the two crystals been their only source, with pure elements left over or the alloy's proportions shifted, the same cells would give 1.19 J/m², or less if those elements reacted in turn"]}, "run_times": ["structure search with the learned potential PET-MAD, 8 runs (94 to 201 atoms): 386 to 1,222 s each on 16 vCPUs (AMD EPYC, Intel Xeon).", "r²SCAN relaxation in our DFT code, 3 runs (194 to 201 atoms): 242 to 360 s each on 60 vCPUs (AMD EPYC, Intel Xeon).", "r²SCAN single point in our DFT code (201 atoms): 592 s on 60 vCPUs (AMD EPYC).", "r²SCAN single point in our DFT code, 2 runs (194 to 201 atoms): 190 to 294 s each on 60 vCPUs (AMD EPYC, Intel Xeon).", "r²SCAN relaxation in our DFT code (94 atoms): 93 s on 16 vCPUs (AMD EPYC).", "r²SCAN single point in our DFT code (94 atoms): 251 s on 16 vCPUs (AMD EPYC)."]}